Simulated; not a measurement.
{"formula": "Sr4P2O", "space_group": "I4/mmm", "property": "effective masses", "method": {"name": "r²SCAN+rVV10 without spin–orbit coupling or phonons, as the bare bands' conductivity masses, averaged over each edge's carriers at 300 K", "program": "The DFT code and BoltzTraP2 26.3.1", "known_error": "In our tests against HSE06 with spin–orbit coupling, r²SCAN's mean masses were 8% off for the electrons of 12 semiconductors and 13% off for the holes of nine, which were mostly too light."}, "notes": ["A carrier's mass is the harmonic mean over directions.", "The distance to the next band is the least at one k-point, among the states within 0.1 eV of the edge.", "Coordinates of k are in the reciprocal axes of the conventional cell.", "The remaining notes are on the crystal's structure and ground state.", "The gap in r²SCAN+rVV10 is typically 20 to 30% too narrow, by our tests."], "values": {"electron_mass_mₑ": 0.33, "electron_masses_by_direction_mₑ": {"in the ab plane": 0.25, "along c": 0.88}, "electron_density_of_states_mass_mₑ": 0.36, "effective_density_of_conduction_states_at_300_K_per_cm3": 5.5e+18, "conduction_bottom_at": "zone-boundary point k = (0, 0, 1)", "distance_to_the_next_conduction_band_eV": 0.76, "hole_mass_mₑ": 1.2, "hole_masses_by_direction_mₑ": {"in the ab plane": 1.5, "along c": 0.8}, "hole_density_of_states_mass_mₑ": 2.2, "effective_density_of_valence_states_at_300_K_per_cm3": 8.2e+19, "valence_top_at": "Γ", "distance_to_the_next_valence_band_eV": 0.0}, "structure": {"cell": {"a": 4.785, "c": 15.935}, "sites": [["Sr", "4c", 0, 0.5, 0], ["Sr", "4e", 0, 0, 0.1748], ["P", "4e", 0, 0, 0.3648], ["O", "2a", 0, 0, 0]], "relaxed_in": "r²SCAN+rVV10", "starting_structure": "a calculated one from the Materials Project"}, "ground_state": {"method": "r²SCAN+rVV10", "program": "dft", "energy_above_hull_meV_per_atom": 0, "magnetic_order": "none"}, "run_times": {"this_property": ["r²SCAN+rVV10 single point with band energies, 3 runs (7 atoms, 75 k-points): from 4 s (bands at 1 k-point) to 16 s (bands at 106 k-points) on 4 vCPUs, summing to 27 s.", "r²SCAN+rVV10 single point with band energies, 4 runs (7 atoms, 75 k-points): from 5 s (bands at 232 k-points) to 7 s (bands at 320 k-points) on 16 vCPUs (AMD EPYC), summing to 22 s.", "BoltzTraP2, band interpolation and Boltzmann transport (7 atoms, 4 bands, 592 irreducible k-points): 13 s on 4 vCPUs (Intel Xeon).", "Together these used 8.5 vCPU-minutes."]}}